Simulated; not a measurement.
{"formula": "Sr2Sb2S5", "space_group": "Ima2", "property": "effective masses", "method": {"name": "r²SCAN+rVV10 without spin–orbit coupling or phonons, as the bare bands' conductivity masses, averaged over each edge's carriers at 300 K", "program": "The DFT code and BoltzTraP2 26.3.1", "known_error": "In our tests against HSE06 with spin–orbit coupling, r²SCAN's mean masses were 8% off for the electrons of 12 semiconductors and 13% off for the holes of nine, which were mostly too light."}, "notes": ["A carrier's mass is the harmonic mean over directions.", "The distance to the next band is the least at one k-point, among the states within 0.1 eV of the edge.", "Spin–orbit coupling on its heavy atoms can change the masses markedly.", "Coordinates of k are in the reciprocal axes of the conventional cell.", "The remaining notes are on the crystal's structure and ground state.", "Without spin–orbit coupling, a narrow gap in r²SCAN+rVV10 of a compound of Sb, Te, Hg or Tl can be too wide as well as too narrow."], "structure": {"cell": {"a": 17.607, "b": 7.479, "c": 7.547}, "sites": [["Sr", "8c", 0.1124, 0.0017, 0], ["Sb", "4a", 0, 0, 0.4792], ["Sb", "4b", 0.25, 0.4989, 0.0554], ["S", "4b", 0.25, 0.7038, 0.4336], ["S", "8c", 0.0305, 0.7245, 0.208], ["S", "8c", 0.1462, 0.1292, 0.3766]], "relaxed_in": "r²SCAN+rVV10", "starting_structure": "a calculated one from the Alexandria database"}, "values": {"electron_mass_mₑ": 0.25, "electron_masses_by_direction_mₑ": {"along b": 0.15, "along c": 0.19, "along a": 2.8}, "electron_density_of_states_mass_mₑ": 0.39, "effective_density_of_conduction_states_at_300_K_per_cm3": 6.1e+18, "conduction_bottom_at": "zone-boundary point k = (1, 0, 0)", "distance_to_the_next_conduction_band_eV": 0.16, "hole_mass_mₑ": 0.18, "hole_masses_by_direction_mₑ": {"along b": 0.13, "along c": 0.2, "along a": 0.25}, "hole_density_of_states_mass_mₑ": 0.17, "effective_density_of_valence_states_at_300_K_per_cm3": 1.8e+18, "valence_top_at": "Γ", "distance_to_the_next_valence_band_eV": 0.9}, "ground_state": {"method": "r²SCAN+rVV10", "program": "dft", "energy_above_hull_meV_per_atom": 115, "magnetic_order": "none"}, "notes_on_the_results": {"notes": ["The remaining notes are on the crystal's structure and ground state.", "Another structure of this formula, one built by analogy with a form of Ca₂Sb₂S₅, in space group P2_1/c, lies 113 meV per atom below the crystal."]}, "run_times": {"this_property": ["r²SCAN+rVV10 single point with band energies, 6 runs (18 atoms, 48 k-points): from 9 s (bands at 26 k-points) to 41 s (bands at 320 k-points) on 16 vCPUs (AMD EPYC), summing to 3.0 min.", "BoltzTraP2, band interpolation and Boltzmann transport (18 atoms, 3 bands, 606 irreducible k-points): 14 s on 4 vCPUs (AMD EPYC).", "Together these used 49 vCPU-minutes."]}}